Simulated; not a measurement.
{"formula": "NaAgHfCl6", "space_group": "P-31c", "property": "band gap under pressure", "method": {"name": "r²SCAN+rVV10, from cells of slightly less and more volume with the shape and atoms relaxed, at 0 K", "program": "dft", "known_error": "In our tests of r²SCAN on nine mostly stiff crystals without moments, the gap's dE/d ln V was on average 1.0 eV from the measured one and its dE/dP 7 meV per GPa, though a soft crystal's error per GPa can be many times that."}, "notes": ["The slopes leave out spin–orbit coupling, which can change them.", "The remaining notes are on the crystal's structure and ground state.", "r²SCAN+rVV10 puts Cu's and Ag's filled d levels too high, so such a compound's gap is typically 1 to 2 eV too narrow, and can close."], "caution": "Some of these results are doubtful; see the notes after them.", "values": {"gap_slope_with_pressure_meV_per_GPa": -33.9, "gap_slope_with_log_volume_eV": 0.82, "least_direct_gap_slope_with_log_volume_eV": 0.91, "hydrostatic_bulk_modulus_GPa": 24.3}, "structure": {"cell": {"a": 6.642, "c": 11.801}, "sites": [["Na", "2b", 0, 0, 0], ["Ag", "2c", "1/3", "2/3", 0.25], ["Hf", "2d", "2/3", "1/3", 0.25], ["Cl", "12i", 0.0323, 0.3658, 0.6289]], "relaxed_in": "r²SCAN+rVV10", "starting_structure": "a calculated one from the Alexandria database"}, "ground_state": {"method": "r²SCAN+rVV10", "program": "dft", "energy_above_hull_meV_per_atom": 11, "band_gap_eV": 3.3, "band_gap_with_spin_orbit_eV": 3.21, "magnetic_order": "none"}, "notes_on_the_results": {"notes": ["With 2% less and more volume (steps of 0.02 in ln V), and the shape and atoms relaxed, the pressure changes by +0.51 and −0.46 GPa, which is a bulk modulus of 24.3 GPa. Each 1% of volume changes a by 0.23% and c by 0.54%.", "The r²SCAN+rVV10 gap changes by −17 meV when squeezed and by +16 meV when stretched, so dE/d ln V is 0.82 eV and dE/dP is −33.9 meV per GPa.", "The least direct gap changes by −19 meV when squeezed and by +17 meV when stretched, so its dE/d ln V is 0.91 eV and its dE/dP is −37.5 meV per GPa.", "A slope of under 1 eV in the volume is within the method's error, so even its sign is unsure."]}, "run_times": {"this_property": ["r²SCAN+rVV10 relaxation in a fixed cell, 5 runs (18 atoms, 144 k-points): from 6 s (1 step) to 13 s (4 steps) on 16 vCPUs (AMD EPYC), summing to 44 s.", "r²SCAN+rVV10 single point with band energies, 3 runs (18 atoms, 32 k-points, bands at 19 k-points): 5 to 6 s each on 16 vCPUs (AMD EPYC), summing to 16 s.", "Together these used 16 vCPU-minutes."]}}